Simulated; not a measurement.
{"formula": "Ag2CdSiTeSe3", "space_group": "Cm", "property": "band gap", "method": {"name": "HSE06, without phonons or spin–orbit coupling, but for the values that name the coupling", "program": "dft", "known_error": "In our tests on 80 compounds of Cu or Ag, HSE06 missed the measured gap by 0.35 eV on average, and was usually too narrow."}, "notes": ["HSE06's band edges were sought on its k-mesh, at points where the ground state's bands lie at or near their edges, and where its own levels pointed to a narrower gap. So a place that symmetry doesn't fix is usually taken from those bands, and is only rough.", "The change that spin–orbit coupling makes to the gap is from HSE06 made self-consistent with it.", "Coordinates of k are in the reciprocal axes of the conventional cell."], "structure": {"cell": {"a": 8.453, "b": 8.272, "c": 7.328, "beta": 124.04}, "sites": [["Ag", "4b", 0, 0.2284, 0], ["Cd", "2a", 0.4725, 0, 0.4823], ["Si", "2a", 0.965, 0, 0.4795], ["Te", "2a", 0.3234, 0, 0.7419], ["Se", "2a", 0.8543, 0, 0.7006], ["Se", "4b", 0.3675, 0.2787, 0.2518]], "relaxed_in": "r²SCAN+rVV10", "starting_structure": "a calculated one from the Open Quantum Materials Database"}, "values": {"band_gap_eV": 1.21, "gap_type": "indirect", "valence_top_at": "near k = (0.86, 0, −0.25)", "conduction_bottom_at": "Γ", "least_direct_gap_eV": 1.26, "least_direct_gap_at": "Γ", "band_gap_with_spin_orbit_eV": 1.19, "gap_type_with_spin_orbit": "direct, or nearly so", "least_direct_gap_with_spin_orbit_eV": 1.19}, "ground_state": {"method": "r²SCAN+rVV10", "program": "dft", "energy_above_hull_meV_per_atom": 62, "band_gap_eV": 0.67, "band_gap_with_spin_orbit_eV": 0.66, "magnetic_order": "none"}, "run_times": {"this_property": ["HSE06 single point with band energies, 2 runs (8 atoms): 10 s (16 k-points, bands at 1 k-point) and 40 s (75 k-points, bands at 3 k-points) on 16 vCPUs (AMD EPYC).", "HSE06+SOC single point with band energies (8 atoms, 16 k-points, bands at 1 k-point): 86 s on 16 vCPUs (AMD EPYC).", "Together these used 36 vCPU-minutes."]}}